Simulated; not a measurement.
{"formula": "EuSe", "space_group": "Fm-3m", "property": "the optical frequencies, with the atoms that move in each", "method": {"name": "lattice dynamics at Γ, starting from the crystal as relaxed in BLYP", "program": "our DFT code", "run_in": "BLYP", "as_run": ["Our DFT code calculated the vibrations at Γ by perturbation theory in BLYP, for the relaxed crystal, in its magnetic order."], "in_general": "The harmonic frequencies at the zone centre of the primitive cell are calculated in the ground state's own method and magnetic order, for a metal or an insulator. They leave out the longitudinal shift, anharmonicity and the rest of the zone, so they can't show that a crystal is stable. Against 15 or more crystals' measurements, r²SCAN's and HSE06's highest frequency was typically 2 or 3% off, more if soft. Our DFT code gives the force constants, or VASP the forces on displaced atoms, from which our own scripts take them. The scripts impose the crystal's symmetry and the acoustic sum rule, and find the modes.", "caveats": ["The ground state's runs didn't search the filling of the open d or f shell, so a state of lower energy, perhaps with a gap, may have been missed."]}, "notes": ["Our DFT code calculated the vibrations at Γ by perturbation theory in BLYP, for the relaxed crystal, in its magnetic order."], "structure": {"cell": {"a": 6.256}, "sites": [["Eu", "4a", 0, 0, 0], ["Se", "4b", 0.5, 0.5, 0.5]], "relaxed_in": "BLYP", "starting_structure": "a measured one from the Crystallography Open Database"}, "values": {"lowest_optical_vibration_at_Γ_in_cm⁻¹": 114, "highest_vibration_at_Γ_without_the_longitudinal_shift_in_cm⁻¹": 114}, "notes_on_the_results": {"notes": ["Optical vibrations at Γ in cm⁻¹: 114 (×3). Its kinetic energy is 66% Se and 34% Eu.", "Each element's frequency in cm⁻¹, if one of its atoms moved in every primitive cell, all in step, with the other atoms held, as a root mean square over sites and directions: Eu 67 and Se 93. The root mean square of all the frequencies at Γ, with the three acoustic ones as zero, is 81 cm⁻¹."]}, "run_times": {"this_calculation": ["Our DFT code, BLYP DFPT Γ-point phonons with their ground state (2 atoms, 15×15×15 k-mesh, spin-polarised): 22 s on 16 vCPUs (Intel Xeon)."]}}